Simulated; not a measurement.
{"formula": "Cu14AuGa", "space_group": "Amm2", "property": "electric field gradients and quadrupole couplings", "method": {"name": "r²SCAN", "program": "dft", "known_error": "These runs use's own PAW data, which differ from the ground state's."}, "notes": ["The gradients are for atoms at rest. Vzz is the tensor's principal value of largest size. A coupling is the size of eQVzz/h, for the isotope's tabulated quadrupole moment Q (Stone, IAEA, INDC(NDS)-0833, 2021). A site's number counts its element's sites in the structure's order.", "Spin–orbit coupling is left out, which can move the gradients at and beside Au. In our tests it moved some heavy elements' by next to nothing, and Bi's in Bi₂Se₃ by over half."], "caution": "Some of these results are doubtful; see the notes after them.", "values": {"sites": {"Cu1": {"Vzz_1e21_V_per_m2": null}, "Cu2": {"Vzz_1e21_V_per_m2": null}, "Cu3": {"Vzz_1e21_V_per_m2": null}, "Cu4": {"Vzz_1e21_V_per_m2": null}, "Cu5": {"Vzz_1e21_V_per_m2": null}, "Cu6": {"Vzz_1e21_V_per_m2": -2.55, "asymmetry": 0.7, "isotope": "63Cu", "quadrupole_coupling_size_MHz": 13.6, "highest_NQR_line_MHz": 7.33}, "Cu7": {"Vzz_1e21_V_per_m2": -1.18, "asymmetry": 0.92, "isotope": "63Cu", "quadrupole_coupling_size_MHz": 6.26, "highest_NQR_line_MHz": 3.54}, "Au": {"Vzz_1e21_V_per_m2": -8.21, "asymmetry": 0.67, "Vzz_axis": "along c", "isotope": "197Au", "quadrupole_coupling_size_MHz": 109, "highest_NQR_line_MHz": 58.3}, "Ga": {"Vzz_1e21_V_per_m2": null}}}, "structure": {"cell": {"a": 8.414, "b": 5.156, "c": 8.907}, "sites": [["Cu", "2a", 0, 0, 0], ["Cu", "2a", 0, 0, 0.4989], ["Cu", "4c", 0.2408, 0, 0.6638], ["Cu", "4c", 0.2468, 0, 0.1652], ["Cu", "4d", 0, 0.2481, 0.2487], ["Cu", "4e", 0.5, 0.2497, 0.5829], ["Cu", "8f", 0.2408, 0.247, 0.4179], ["Au", "2b", 0.5, 0, 0.8332], ["Ga", "2b", 0.5, 0, 0.3329]], "relaxed_in": "r²SCAN", "starting_structure": "a calculated one from the Alexandria database"}, "ground_state": {"method": "r²SCAN", "program": "dft", "energy_above_hull_meV_per_atom": 25, "magnetic_order": "none"}, "notes_on_the_results": {"notes": ["In 10²¹ V/m², Vzz comes out as −0.38 (asymmetry 0.82) at Cu1, −0.6 (asymmetry 0.06) at Cu2, −0.81 (asymmetry 0.30) at Cu3, +0.87 (asymmetry 0.76) at Cu4, +0.27 (asymmetry 0.57) at Cu5 and +1.62 (asymmetry 0.26) at Ga. That isn't given as a value, since it changes much with the k-points.", "At Au, a coarser mesh of k-points changes the gradient by 23%.", "By Löwdin's projections in the DFT code, Au's d orbitals hold 9.67 electrons, and dxy + dx²−y² − (dxz + dyz)/2 − dz² is −0.02, with z along the axis of Vzz. These counts move charge from anions to cations, so they compare only between sites with like neighbours, and to about 0.03 electron. A positive imbalance makes Vzz more positive, but uneven p orbitals, which aren't counted, often outweigh it.", "The gradient at Au is less sure than the known error says. Those of linear gold(I) were 11 to 38% too small, and those of square-planar gold(III) up to 1.9 mm/s off, most of all where the measured one is near zero.", "At Cu6 and Cu7, a coarser mesh of k-points may change the gradient by up to a quarter, or by 0.04 × 10²¹ V/m² where it is small.", "Where the asymmetry is near 1, Vzz's sign and axis say little."]}, "run_times": {"this_property": ["r²SCAN single point with electric field gradients (16 atoms, 1,080 k-points): 66 s on 16 vCPUs (Intel Xeon).", "r²SCAN single point with electric field gradients on a coarser k-mesh as a check (16 atoms, 500 k-points): 2.9 min on 4 vCPUs (Intel Xeon).", "r²SCAN single point (16 atoms, 1,080 k-points): 70 s on 16 vCPUs (AMD EPYC).", "Together these used 48 vCPU-minutes."]}}